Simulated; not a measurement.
{"formula": "Tl2(SeO3)3", "space_group": "P2_1/c", "property": "orbital make-up of the electronic states", "method": {"name": "r²SCAN+rVV10, with Löwdin's projections of the states", "program": "our DFT code", "known_error": "In our tests on 61 crystals, our DFT code and VASP agreed within 0.05 eV on a centre and 1 point on a share nine times in ten, but another choice of orbitals often changes a share by 10 to 60% of itself, and typically moves a centre by 0.1 eV, or by 0.3 for an early metal's d and 0.7 for a metal's p."}, "notes": ["Our DFT code projects the states on free atoms' orbitals, made orthogonal by Löwdin's method, and our own script averages over energy, so counts and shares are approximate.", "A shell's centre is the mean energy of the middle 80% of its filled states, over all its element's atoms, and its marks are the means around their 10% and 90% points. Its count includes its share of the bonds, so a formally empty shell has one too.", "What a shell has below the lowest energy that is counted, as in the 2s bands of N, O and F, is left out, so its count can be short.", "Energies are from the valence-band top, and states are counted down to −12 eV, or −17 for Tl 6s. A shell may have gaps between its marks, so its centre is a mean and needn't be a level. Weight in a distant band can pull a mark far out, and the centre too.", "The shares of the highest filled and the lowest empty state are means over any states that are degenerate with them. Those within 0.3 eV can differ, since a flatter band nearby can outweigh that state.", "The rest of the states lies in shells that aren't named, such as most elements' outer s, or in no orbital, as between the atoms.", "These states are calculated without spin–orbit coupling, which would split Se 4p and Tl 6p.", "The remaining notes are on the crystal's structure and ground state.", "The gap in r²SCAN+rVV10 is typically 20 to 30% too narrow, by our tests."], "values": {"filled_shells": {"Tl 6s": {"electrons_per_atom": 0.8, "centre_eV": -5.31, "lower_mark_eV": -8.4, "upper_mark_eV": -2.5}, "Tl 6p": {"electrons_per_atom": 0.8, "centre_eV": -3.45, "lower_mark_eV": -7.2, "upper_mark_eV": -0.9}, "Se 4p": {"electrons_per_atom": 2.1, "centre_eV": -4.36, "lower_mark_eV": -6.7, "upper_mark_eV": -1.1}, "O 2p": {"electrons_per_atom": 4.8, "centre_eV": -2.4, "lower_mark_eV": -6.5, "upper_mark_eV": -0.4}}, "shares_within_0.3_eV_of_the_valence_band_top_percent": {"O 2p": 78, "Se 4p": 9, "Tl 6p": 1, "the rest": 10}, "shares_within_0.3_eV_of_the_conduction_band_bottom_percent": {"Tl 6s": 43, "O 2p": 31, "Se 4p": 12, "Tl 6p": 1, "the rest": 12}, "shares_of_the_highest_filled_state_percent": {"O 2p": 74, "Se 4p": 11, "Tl 6p": 1, "Tl 6s": 1, "the rest": 13}, "shares_of_the_lowest_empty_state_percent": {"Tl 6s": 45, "O 2p": 27, "Se 4p": 13, "Tl 6p": 2, "the rest": 13}}, "structure": {"cell": {"a": 4.535, "b": 11.294, "c": 16.783, "beta": 98.77}, "sites": [["Tl", "4e", 0.1042, 0.1492, 0.376], ["Tl", "4e", 0.3847, 0.5617, 0.706], ["Se", "4e", 0.1255, 0.6762, 0.3122], ["Se", "4e", 0.2352, 0.1062, 0.9573], ["Se", "4e", 0.3098, 0.0588, 0.5871], ["O", "4e", 0.0658, 0.536, 0.9185], ["O", "4e", 0.0564, 0.5264, 0.5892], ["O", "4e", 0.0564, 0.0646, 0.2493], ["O", "4e", 0.0795, 0.2354, 0.9826], ["O", "4e", 0.1586, 0.7416, 0.7261], ["O", "4e", 0.3728, 0.1696, 0.8754], ["O", "4e", 0.3972, 0.1293, 0.6773], ["O", "4e", 0.4059, 0.5861, 0.1114], ["O", "4e", 0.4556, 0.6105, 0.3412]], "relaxed_in": "r²SCAN+rVV10", "starting_structure": "a measured one from the Crystallography Open Database"}, "ground_state": {"method": "r²SCAN+rVV10", "program": "our DFT code", "energy_above_hull_meV_per_atom": 0, "magnetic_order": "none"}, "run_times": {"this_property": ["Our DFT code, r²SCAN+rVV10 single point with density of states (56 atoms, 54 k-points, 240-point k-mesh for the density of states): 6.2 min on 16 vCPUs (Intel Xeon)."]}}